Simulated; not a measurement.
{"series": "added H (1 for each (1×1) cell), on bare (110) faces of the class: compound semiconductor", "what_changes": "the material, and with it the slab's cell and thickness", "about": "These values are gathered from the members' own records, and the series may have further members that aren't given here. A pair of members is compared in the methods that have both. The methods disagree on it if two put it in opposite orders, each by more than any stated margin, and it's otherwise too close to tell if one is within that margin. Signs are counted likewise. A percentage is null where the mean size is within the margin. Agreement between methods doesn't show that they're right.", "quantities": [{"quantity": "the mean energy of 1/2 H₂(g) → H(surface), in eV", "methods_and_checks": ["r²SCAN+rVV10, on the lowest structures that a search on learned potentials and DFT's relaxations found. A mean or a change counts from the starting surface. RPBE, rev-vdW-DF2 and HSE06 are single points on the r²SCAN+rVV10 structures and lattice, and of those only rev-vdW-DF2 has dispersion. The cell keeps the untreated lattice, so a modified layer can be strained. Energies have no zero-point, thermal or spin–orbit terms, and none is a barrier. Against measurements, r²SCAN+rVV10 overbound atoms on metals by a mean 12% of their bonds (28% for halogens), where RPBE erred by 5%, and its shifts of levels were off by 38%. Both missed our marks. No binding energy was checked on a semiconductor."], "members": [{"member": "bare GaAs(110), at 4.4 per nm²", "note": "The added atoms lie on the surface, and break none of its back bonds.", "r²SCAN+rVV10": -0.16, "RPBE": 0.03, "rev-vdW-DF2": -0.06, "HSE06": -0.13}, {"member": "bare InP(110), at 4.1 per nm²", "note": "The added atoms lie on the surface, and break none of its back bonds.", "r²SCAN+rVV10": -0.21, "RPBE": -0.06, "rev-vdW-DF2": -0.14, "HSE06": -0.2}], "agreement": {"margin": 0.03, "all methods": {"on_each_member's_sign": {"agree": 1, "disagree": 0, "too_close_to_tell": 1}, "on_each_pair's_order": {"agree": 1, "disagree": 0}}, "RPBE against r²SCAN+rVV10": {"on_each_member's_sign": {"agree": 1, "disagree": 0, "too_close_to_tell": 1}, "on_each_pair's_order": {"agree": 1, "disagree": 0}, "mean_difference": 0.17, "mean_absolute_difference_as_percent_of_the_mean_size": 91.9, "mean_absolute_difference_in_changes_between_members_as_percent_of_their_mean_size": 80.0}, "rev-vdW-DF2 against r²SCAN+rVV10": {"on_each_member's_sign": {"agree": 2, "disagree": 0}, "on_each_pair's_order": {"agree": 1, "disagree": 0}, "mean_difference": 0.085, "mean_absolute_difference_as_percent_of_the_mean_size": 45.9, "mean_absolute_difference_in_changes_between_members_as_percent_of_their_mean_size": 60.0}, "HSE06 against r²SCAN+rVV10": {"on_each_member's_sign": {"agree": 2, "disagree": 0}, "on_each_pair's_order": {"agree": 1, "disagree": 0}, "mean_difference": 0.02, "mean_absolute_difference_as_percent_of_the_mean_size": 10.8, "mean_absolute_difference_in_changes_between_members_as_percent_of_their_mean_size": 40.0}}}, {"quantity": "the rise of the vacuum level over the slab's inside, in eV", "methods_and_checks": ["r²SCAN+rVV10, on the lowest structures that a search on learned potentials and DFT's relaxations found. A mean or a change counts from the starting surface. RPBE, rev-vdW-DF2 and HSE06 are single points on the r²SCAN+rVV10 structures and lattice, and of those only rev-vdW-DF2 has dispersion. The cell keeps the untreated lattice, so a modified layer can be strained. Energies have no zero-point, thermal or spin–orbit terms, and none is a barrier. Against measurements, r²SCAN+rVV10 overbound atoms on metals by a mean 12% of their bonds (28% for halogens), where RPBE erred by 5%, and its shifts of levels were off by 38%. Both missed our marks. No binding energy was checked on a semiconductor."], "members": [{"member": "bare GaAs(110), at 4.4 per nm²", "r²SCAN+rVV10": -0.15, "RPBE": -0.09, "rev-vdW-DF2": -0.11, "HSE06": -0.13}, {"member": "bare InP(110), at 4.1 per nm²", "r²SCAN+rVV10": -0.14, "RPBE": -0.1, "rev-vdW-DF2": -0.12, "HSE06": -0.11}], "agreement": {"margin": 0.03, "all methods": {"on_each_member's_sign": {"agree": 2, "disagree": 0}, "on_each_pair's_order": {"agree": 0, "disagree": 0, "too_close_to_tell": 1}}, "RPBE against r²SCAN+rVV10": {"on_each_member's_sign": {"agree": 2, "disagree": 0}, "on_each_pair's_order": {"agree": 0, "disagree": 0, "too_close_to_tell": 1}, "mean_difference": 0.05, "mean_absolute_difference_as_percent_of_the_mean_size": 34.5, "mean_absolute_difference_in_changes_between_members_as_percent_of_their_mean_size": null}, "rev-vdW-DF2 against r²SCAN+rVV10": {"on_each_member's_sign": {"agree": 2, "disagree": 0}, "on_each_pair's_order": {"agree": 0, "disagree": 0, "too_close_to_tell": 1}, "mean_difference": 0.03, "mean_absolute_difference_as_percent_of_the_mean_size": 20.7, "mean_absolute_difference_in_changes_between_members_as_percent_of_their_mean_size": null}, "HSE06 against r²SCAN+rVV10": {"on_each_member's_sign": {"agree": 2, "disagree": 0}, "on_each_pair's_order": {"agree": 0, "disagree": 0, "too_close_to_tell": 1}, "mean_difference": 0.025, "mean_absolute_difference_as_percent_of_the_mean_size": 17.2, "mean_absolute_difference_in_changes_between_members_as_percent_of_their_mean_size": null}}}]}